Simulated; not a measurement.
{"formula": "MgRhPdGe", "space_group": "F-43m", "property": "relaxed structure and formation energy", "method": {"name": "r²SCAN", "program": "dft", "known_error": "On alloys and other crystals with few anions or none in our tests, it missed measured formation enthalpies by 0.05 eV per atom and volumes by 1.5% on average. Its competing phases and elements may have used any of our builds. Put on one zero, their energies agreed within 0.13 meV per atom in nine of ten, but about one magnetic run in fifty ended in another state."}, "notes": ["A learned potential took the relaxation's first steps, and DFT finished it. No distortion of lower symmetry was looked for, except any that an order of spins or orbitals brings, so the crystal may be unstable against one.", "The hull is built from a list of measured and predicted phases of these elements, in the same method. Most of those were relaxed by a learned potential and then loosely by DFT, which in a few left the potential's cell as it was.", "In our tests the cohesive energies of 22 transition metals missed by 0.4 eV per atom on average, and a compound carries its elements' errors in proportion.", "The states at the Fermi level are averaged over about 0.1 eV.", "Our list of phases has no other structure of this formula, so none was compared."], "structure": {"cell": {"a": 6.141}, "sites": [["Mg", "4a", 0, 0, 0], ["Rh", "4c", 0.25, 0.25, 0.25], ["Pd", "4d", 0.75, 0.75, 0.75], ["Ge", "4b", 0.5, 0.5, 0.5]], "relaxed_in": "r²SCAN", "before_relaxation": {"source": "a calculated one from the Alexandria database", "space_group": "F-43m", "cell": {"a": 6.197}, "sites": [["Mg", "4a", 0, 0, 0], ["Rh", "4c", 0.25, 0.25, 0.25], ["Pd", "4d", 0.75, 0.75, 0.75], ["Ge", "4b", 0.5, 0.5, 0.5]]}}, "values": {"formation_energy_eV_per_atom": -0.534, "energy_above_hull_meV_per_atom": 104, "cohesive_energy_eV_per_atom": 4.32, "band_gap_eV": 0.0, "states_at_fermi_level_per_eV_per_atom": 0.65, "unenhanced_sommerfeld_coefficient_mJ_per_K2_per_mol_of_atoms": 1.53, "density_g_per_cm3": 8.78, "volume_Å3_per_atom": 14.48, "magnetic_order": "none", "dimensions_of_bonding": 3, "is_polar": false, "nearest_neighbours_Å": {"Mg–Rh": 2.66, "Pd–Ge": 2.66, "Rh–Ge": 2.66}, "neighbours": {"Mg": "4 Rh at 2.66 Å, 4 Pd at 2.66 Å and 6 Ge at 3.07 Å", "Rh": "4 Ge at 2.66 Å, 4 Mg at 2.66 Å and 6 Pd at 3.07 Å", "Pd": "4 Ge at 2.66 Å, 4 Mg at 2.66 Å and 6 Rh at 3.07 Å", "Ge": "4 Rh at 2.66 Å, 4 Pd at 2.66 Å and 6 Mg at 3.07 Å"}, "lowest_mixture_of_other_formulas": [{"formula": "RhGe", "space_group": "Pnma", "share_of_atoms": 0.5, "formation_energy_eV_per_atom": -0.558, "structure_is_from": "the Materials Project"}, {"formula": "MgPd", "space_group": "Pm-3m", "share_of_atoms": 0.5, "formation_energy_eV_per_atom": -0.717, "structure_is_from": "the Materials Project"}], "energy_above_that_mixture_meV_per_atom": 104}, "notes_on_the_results": {"notes": ["The formation energy is relative to hcp Mg, fcc Rh, fcc Pd (ferromagnetic in r²SCAN, unlike the real metal; the moments lower that metal by about 10 meV per Pd atom) and diamond Ge.", "No lower state came from starting with parallel or opposed spins."]}, "run_times": {"relaxation_and_ground_state": ["The learned potential PET-MAD, first guess at the structure, which DFT may not use (4 atoms): 18 s on 4 vCPUs (AMD EPYC).", "r²SCAN single point, 7 runs: from 5 s (4 atoms, 8×8×8 k-mesh, light settings) to 30 s (8 atoms, 256 k-points, spin-polarised, light settings) on 4 vCPUs, summing to 91 s.", "r²SCAN relaxation, 2 runs (4 atoms): 5 s (9×9×9 k-mesh, 5 steps) and 8 s (15×15×15 k-mesh, 4 steps) on 4 vCPUs (AMD EPYC).", "r²SCAN single point with band energies (4 atoms, 9×9×9 k-mesh, bands at 132 k-points): 11 s on 4 vCPUs (Intel Xeon).", "Together these used 8.9 vCPU-minutes."]}}